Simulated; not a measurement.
{"formula": "LaCoCuGe2", "space_group": "I-4m2", "property": "electric field gradients and quadrupole couplings", "method": {"name": "r²SCAN", "program": "dft", "known_error": "In our tests on 74 crystals, none a known magnet or with a U, 83 quadrupole couplings lay typically 10% from the measured ones, but small ones can be far off, and in four salts with nearly degenerate d orbitals Fe's Mössbauer splittings were mostly 1.6 to 3 times too large."}, "notes": ["The gradients are for atoms at rest. Vzz is the tensor's principal value of largest size. A coupling is the size of eQVzz/h, for the isotope's tabulated quadrupole moment Q (Stone, IAEA, INDC(NDS)-0833, 2021).", "The gradients are those of the magnetic state, whose order, uneven filling of the orbitals or slight distortion can give a site a gradient or an asymmetry that the structure's symmetry forbids. Where it makes a site's atoms differ, the largest is given. An NQR line leaves out the hyperfine field of that order, which would split it.", "The remaining notes are on the crystal's structure and ground state.", "r²SCAN puts the magnetic metals Cr, Fe and Co too low in energy beside many of their compounds, so one that has been made can seem unstable, most of all where that element is among its competing phases.", "r²SCAN can give a metal moments that are too large, or that the real one lacks, and can choose the wrong order."], "caution": "Some of these results are doubtful; see the notes after them.", "structure": {"cell": {"a": 4.187, "c": 10.221}, "sites": [["La", "2a", 0, 0, 0], ["Co", "2c", 0, 0.5, 0.25], ["Cu", "2d", 0, 0.5, 0.75], ["Ge", "4e", 0, 0, 0.3722]], "relaxed_in": "r²SCAN", "starting_structure": "a calculated one from the Alexandria database"}, "values": {"sites": {"La": {"Vzz_1e21_V_per_m2": 0.61, "asymmetry": 0.0, "isotope": "139La", "quadrupole_coupling_size_MHz": 3.06, "highest_NQR_line_MHz": 0.656}, "Co": {"Vzz_1e21_V_per_m2": -3.02, "asymmetry": 0.0, "isotope": "59Co", "quadrupole_coupling_size_MHz": 30.6, "highest_NQR_line_MHz": 6.57}, "Cu": {"Vzz_1e21_V_per_m2": -0.92, "asymmetry": 0.0, "Vzz_axis": "along c", "isotope": "63Cu", "quadrupole_coupling_size_MHz": 4.92, "highest_NQR_line_MHz": 2.46}, "Ge": {"Vzz_1e21_V_per_m2": 8.75, "asymmetry": 0.21, "isotope": "73Ge", "quadrupole_coupling_size_MHz": 41.5, "highest_NQR_line_MHz": 6.89}}}, "ground_state": {"method": "r²SCAN", "program": "dft", "energy_above_hull_meV_per_atom": 20, "magnetic_order": "ferromagnetic", "kind_of_order_is_decided_in_this_method": false}, "notes_on_the_results": {"notes": ["By Löwdin's projections, Cu's d orbitals hold 9.68 electrons, and dxy + dx²−y² − (dxz + dyz)/2 − dz² is −0.01, with z along the axis of Vzz. These counts move charge from anions to cations, so they compare only between sites with like neighbours, and to about 0.03 electron. A positive imbalance makes Vzz more positive, but uneven p orbitals, which aren't counted, often outweigh it.", "At La, Co and Ge, a coarser mesh of k-points may change the gradient by up to a quarter, or by 0.04 × 10²¹ V/m² where it is small.", "The remaining notes are on the crystal's structure and ground state.", "The magnetic order is undecided, since the lowest states are too close to rank with confidence."]}, "run_times": {"this_property": ["r²SCAN single point with electric field gradients (5 atoms, 4,608 k-points, spin-polarised): 71 s on 16 vCPUs (AMD EPYC).", "r²SCAN single point with electric field gradients (5 atoms, 2,025 k-points, spin-polarised): 2.5 min on 4 vCPUs (AMD EPYC).", "r²SCAN single point (5 atoms, 1,152 k-points, spin-polarised): 1.8 min on 4 vCPUs (AMD EPYC).", "Together these used 36 vCPU-minutes."]}}